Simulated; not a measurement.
{"material": "amorphous Si₀.₈B₀.₂O₁.₉ on GaN", "family": "amorphous insulators on GaN and silicon carbide", "design": {"channel": "GaN", "host": "Si", "guest": "B", "share": 0.2, "nitrogen": 0}, "what": "band alignment of amorphous Si₀.₈B₀.₂O₁.₉ on GaN(0001)", "method": "The line-up is the mean of 10 stacks in r²SCAN, and the insulator's edges are the median of 6 vibrating cells in dielectric-dependent PBE0. All were quenched with the learned potential PET-MAD. The channel's edges are HSE06's, with spin–orbit coupling. The code is our DFT code, but for the channel's lattice and spin–orbit shift and the permittivity, which are VASP's. The interfaces are abrupt, with no interlayer. A stack has a gap if r²SCAN gives it over 0.3 eV at its one k-point. The others are averaged in, and the barriers are unsound if they are the majority. The optical permittivity is from r²SCAN in VASP.", "check_against_measurements": {"summary": "Barriers for holes were compared with 18 photoemission values from three groups, mostly of simple oxides on GaN. A change of insulator within one group's values was 0.63 eV off, against 1.03 eV for predicting no change, but among the metal oxides alone it was hardly better than predicting no change. Barriers for electrons failed the same check (1.6 eV off, no better than no change), and oxynitrides, the interface's own dipole and the other properties are unchecked.", "properties": {"barrier for holes": {"bar": "missed, with an error in a change of 0.63 eV, where 0.5 was allowed and predicting no change gives 1.03", "least_change_taken_as_resolved": "0.65 eV"}}, "failed": {"barrier for electrons": "an error in a change of 1.63 eV, against a bar of 0.50 and 1.60 for predicting no change"}}, "known_limit": "Against 12 measured cases on GaN and SiC, ten of this method's conduction edges were within about 0.8 eV, as often high as low. MgO's was about 3 eV too low, and that of an oxide of Al and Ti 1.5 eV too high. So a change in the barrier for electrons between insulators was no better than predicting none.", "caveats": ["By our own rule, a cell is partly crystallised if its cations' strongest Bragg peak is over half a perfect crystal's. Glassy ones have 0.15 to 0.4 of it, and some lie between.", "The hybrid's gaps of these glasses can miss those of real films by about 2 eV either way. Silica's is 9.9 eV against a measured 8.9 (Afanas'ev and Stesmans, 2000), and MgO's barriers on GaN are 2.3 eV for holes and 0.1 for electrons, against a measured 1.2 and 2.8 (Supardan and colleagues, 2019)."], "against_photoemission": "This very pair wasn't compared. In the check's SiO₂ on GaN, the barrier for holes is within 0.1 eV of the median of 2 series of measurements (whose values span 1.2 eV). This design may miss by another amount.", "percent_of_stacks_with_a_gap": 90.0, "channel_gap_ev": 3.154, "values": {"electron_barrier_ev": 4.207, "hole_barrier_ev": 2.757, "insulator_gap_ev": 10.119, "density_g_cm3": 2.177, "optical_permittivity": 2.142}, "standard_errors_of_sampling": {"electron_barrier_ev": 0.188, "hole_barrier_ev": 0.191, "insulator_gap_ev": 0.067, "density_g_cm3": 0.024, "optical_permittivity": 0.013}, "partly_crystallised_but_counted_with_the_rest": {"stacks": "0 of 10", "cells_of_the_glass": "0 of 6"}, "definitions": "The barrier for holes is the channel's valence edge less the insulator's, and that for electrons is the insulator's conduction edge less the channel's. By our own rule, the glass's valence edge passes over one filled level for every 20 anions, which in oxides usually puts it 0.2 to 0.7 eV under the highest, and with nitrogen can put it further. Its conduction edge passes over up to as many empty levels that are spread over fewer than ten atoms.", "run_times": ["r²SCAN and HSE06 on the channel's crystal in our DFT code (4 atoms): 11 s on 16 vCPUs (Intel Xeon).", "melt, quench and vibrations of the glass with PET-MAD, 6 runs (116 atoms): 1,017 to 2,958 s each on 4 vCPUs (AMD EPYC, Intel Xeon).", "r²SCAN relaxation of the glass in our DFT code, 6 runs (116 atoms): 87 to 425 s each on 16 vCPUs (AMD EPYC, Intel Xeon).", "levels of the glass in our DFT code, once with HSE06 and twice with dielectric-dependent PBE0, 6 runs (116 atoms): 215 to 599 s each on 16 vCPUs (AMD EPYC, Intel Xeon).", "melt and quench of the insulator on the channel with PET-MAD, 10 runs (293 atoms): 1,166 to 1,856 s each on 16 vCPUs (AMD EPYC).", "r²SCAN relaxation of the stack in our DFT code, 10 runs (383 atoms): 202 to 1,067 s each on 16 vCPUs (AMD EPYC, Intel Xeon)."]}